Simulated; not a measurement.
{"subject": "Diffusion of C in place of Si, with one Si vacancy, along the coincidence interface of tetragonal MoSi2(110) with Ta-terminated WC-type TaN(0001)", "series": ["Vacancies, alone or with a guest, diffusing along the coincidence interface of tetragonal MoSi2(110) with Ta-terminated WC-type TaN(0001), in which the moving element changes", "Diffusion of C in place of Si, with one Si vacancy, along interfaces of MoSi2 (C11b), in which the liner or cap changes"], "method": "Plane-wave PAW r²SCAN, at a cutoff of 510 eV, with no spin–orbit coupling, zero-point energy, tunnelling or entropy. The periodic cell has 135 sites and one defect, 9.0 Å from its images. Its size is fixed, as are the atoms at its second interface, 13.6 Å away through the MoSi2 and 11.1 Å on the other side. The perfect crystal's cell has 81 sites, and meshes that are about as dense. The perfect crystal's lowest form was also relaxed in r²SCAN in a cell of 432 sites. That changes its lowest energy by -0.60 eV in r²SCAN, -0.50 eV in PBEsol and -0.49 eV in RPBE, and the segregation energies count from there. The perfect crystal's barriers are still the smaller cell's. A learned potential proposed the defect's forms and the hops between them, some of several atoms at once, from 4.5 Å into the MoSi2, where heights are negative, to 1.0 Å beyond the interface. The guest wasn't tried on the sites of the TaN or inside that, where it may lie lower. An optimiser of ours then relaxed on r²SCAN's forces the forms that might be lowest, and the forms and saddles of the lowest routes, aiming at 0.03 eV/Å, on 6 k-points and with a Gaussian smearing of 0.25 eV. Those runs had no spin. It passed by those of the host's hops that the potential, corrected by the case's DFT results, put about 0.3 eV or more under their route's top. Hops in which atoms pass from site to site in a ring round the cell, or that take an antisite about half its width from the rest of the defect, were left out. Each relaxed hop was traced from end to end, in steps that move no atom by more than about 1 Å, so a short one may have no points but its ends and its top. No frequencies were calculated. Each energy is a single point on 34 k-points, with a search for lower electronic states, extrapolated from a smearing of 0.15 eV. There the program solves a few k-points and interpolates to the rest, and the search's trials take a coarser mesh. The other methods are such single points on r²SCAN's deciding structures, on 34 k-points, scaled to their own volume of MoSi2: PBEsol (480 eV, lengths × 0.9978) and RPBE (480 eV, lengths × 1.0101). Lengths, charges and moments are r²SCAN's. A route is a chain of hops that carries C on without end, at least partly along the named direction, and its migration barrier is its highest point over that defect's lowest form. A guest and its vacancy or extra atom travel together, within about half the cell's width, so routes on which they part are left out. Of the host's atoms only Si was sent from site to site, so forms and routes with antisites weren't sought, though any that turned up count. They could raise or lower the barrier. Each migration barrier counts from the lowest state in its own cell, so where the interface binds the mover it can have a higher one than the crystal and still carry more.", "known_errors": "In random cases without a gap, a second search, twice as hard and on another potential, changed the easiest direction's value by 0.03 eV on average (2% of the mean value), and by over 0.1 eV in 4 of 32, and the other direction's by 0.02 eV on average (1% of the mean value), and by over 0.1 eV in 3 of 32. In tests, mostly of metals' grain boundaries, a new search in a cell of about twice the area changed the easiest direction's value by 0.15 eV on average (8% of the mean value), and by over 0.1 eV in 7 of 12, and the other direction's by 0.13 eV on average (6% of the mean value), and by over 0.1 eV in 3 of 11. One ordered boundary or interface at 0 K isn't a real one, which is more disordered and has many routes. In MoSi2 and WSi2 a defect's energy can converge slowly with the cell's size. So a weak binding's sign may differ at a lower coverage. ", "lab_check": "This sort missed its lab check, of activation energies along wires' interfaces. Differences between liners or caps were off by 0.39 eV, or 128% of their measured size. Real liners and caps are often amorphous, and ours are crystals.", "clean_interface": {"method": "r²SCAN", "surface_cells_of_wire_and_partner": [4, 9], "angle_between_their_shortest_lattice_vectors_deg": 0.1, "wire_strain_percent": 0, "partner_principal_strains_percent": [2.8, 2.5], "wire_thickness_A": 13.6, "partner_thickness_A": 11.0, "wire_atoms_in_a_full_layer": 12, "wire_atoms_added_at_the_interface": 0, "wires_outer_layers": [{"atoms": 12, "spacing_from_the_partners_first_layer_A": 2.36}], "pairs_across_the_interface": {"Mo-N": {"shortest_A": 3.85}, "Mo-Ta": {"shortest_A": 2.56, "within_3.89_A": {"pairs_per_nm2": 24.0, "mean_A": 3.26}}, "Si-N": {"shortest_A": 3.72}, "Si-Ta": {"shortest_A": 2.53, "within_3.37_A": {"pairs_per_nm2": 25.4, "mean_A": 2.82}}}, "work_of_separation_J_m2": 4.58, "work_of_parting_one_layer_within_the_wire_J_m2": 3.77, "found_by": "learned potentials' searches over translations and the number of the wire's formula units, with the lowest forms relaxed in r²SCAN. The orientation and termination were chosen, and the interface was kept sharp."}, "in_the_perfect_crystal": [{"defect": "C in place of Si, with one Si vacancy", "searched": {"PET-MAD": {"starts": 42, "forms": 17, "paths": 133}, "r²SCAN": {"forms": 3, "paths": 2, "further_tops_looked_at": 16}}, "forms": [{"form": "A", "C": {"neighbours_A": {"Mo": [2.2, 2.2, 2.21, 2.21]}, "next_atom_beyond_those_A": 3.36, "Voronoi_volume_A3": 15.2, "from_the_nearest_Si_site_A": 1.29, "Bader_charge_e": -1.05}, "emptiest_Si_site_before_it_was_emptied": {"neighbours_A": {"Si": [2.58, 2.63, 2.63, 2.63, 2.63, 3.2, 3.2, 3.2, 3.2], "Mo": [2.6, 2.6, 2.6, 2.6, 2.62]}, "next_atom_beyond_those_A": 4.11, "Voronoi_volume_A3": 13.4}, "nearest_atom_to_that_site_now_A": 1.29, "C_to_that_A": 1.29, "over_the_lowest_form_eV": {"r²SCAN": 0.0}}, {"form": "B", "C": {"neighbours_A": {"Si": [1.86, 1.86]}, "next_atom_beyond_those_A": 2.42, "Voronoi_volume_A3": 14.1, "from_the_nearest_Si_site_A": 1.7, "Bader_charge_e": -2.08}, "emptiest_Si_site_before_it_was_emptied": {"neighbours_A": {"Si": [2.58, 2.63, 2.63, 2.63, 2.63, 3.2, 3.2, 3.2, 3.2], "Mo": [2.6, 2.6, 2.6, 2.6, 2.62]}, "next_atom_beyond_those_A": 4.11, "Voronoi_volume_A3": 13.4}, "nearest_atom_to_that_site_now_A": 1.7, "C_to_that_A": 1.7, "over_the_lowest_form_eV": {"r²SCAN": 0.08}}, {"form": "C", "C": {"neighbours_A": {"Si": [1.91, 1.91]}, "next_atom_beyond_those_A": 2.46, "Voronoi_volume_A3": 14.5, "from_the_nearest_Si_site_A": 1.68, "Bader_charge_e": -2.0}, "emptiest_Si_site_before_it_was_emptied": {"neighbours_A": {"Si": [2.58, 2.63, 2.63, 2.63, 2.63, 3.2, 3.2, 3.2, 3.2], "Mo": [2.6, 2.6, 2.6, 2.6, 2.62]}, "next_atom_beyond_those_A": 4.11, "Voronoi_volume_A3": 13.4}, "nearest_atom_to_that_site_now_A": 1.68, "C_to_that_A": 1.68, "over_the_lowest_form_eV": {"r²SCAN": 0.16}}], "main_hops": [{"hop": 1, "between_forms": ["C", "C"], "atoms_that_move_A": [["C", 2.09]], "C_at_the_top": {"neighbours_A": {"Mo": [2.11, 2.11], "Si": [2.58, 2.58, 2.58, 2.58]}, "next_atom_beyond_those_A": 3.26, "Voronoi_volume_A3": 15.4, "Bader_charge_e": -0.82}, "top_over_its_two_ends_eV": {"r²SCAN": [0.64, 0.64]}, "top_over_the_lowest_form_eV": {"r²SCAN": 0.8}}, {"hop": 2, "between_forms": ["C", "B"], "atoms_that_move_A": [["Si", 2.72]], "Si_at_the_top": {"neighbours_A": {"C": [1.88]}, "next_atom_beyond_those_A": 2.28, "Voronoi_volume_A3": 13.5, "Bader_charge_e": 0.5}, "top_over_its_two_ends_eV": {"r²SCAN": [1.1, 1.18]}, "top_over_the_lowest_form_eV": {"r²SCAN": 1.26}}], "lowest_route_in_any_direction": {"hops_in_a_repeat": 6, "repeat_A": 4.53, "highest_hop": 2, "migration_barrier_eV": {"r²SCAN": 1.26, "PBEsol": 1.55, "RPBE": 1.37}}}], "at_the_interface": [{"defect": "C in place of Si, with one Si vacancy", "searched": {"PET-MAD": {"starts": 272, "forms": 364, "paths": 703}, "r²SCAN": {"forms": 51, "paths": 41, "further_tops_looked_at": 27}}, "forms": [{"form": "A", "C": {"height_A": -0.2, "neighbours_A": {"Mo": [2.01, 2.31, 2.36], "Ta": [2.17, 2.28, 2.31], "Si": [2.23]}, "next_atom_beyond_those_A": 3.26, "Voronoi_volume_A3": 10.2, "from_the_nearest_Si_site_A": 1.16, "Bader_charge_e": -1.74}, "emptiest_Si_site_before_it_was_emptied": {"height_A": -1.43, "neighbours_A": {"Mo": [2.44, 2.58, 2.62, 2.69], "Si": [2.45, 2.52, 2.58, 2.65, 3.02, 3.04], "Ta": [2.53]}, "next_atom_beyond_those_A": 3.84, "Voronoi_volume_A3": 13.2}, "nearest_atom_to_that_site_now_A": 1.87, "C_to_that_A": 4.59, "host_atoms_well_off_their_sites": 2, "over_the_lowest_form_eV": {"r²SCAN": 0.0}}, {"form": "B", "C": {"height_A": -0.24, "neighbours_A": {"Ta": [2.08, 2.18, 2.26], "Mo": [2.28, 2.51]}, "next_atom_beyond_those_A": 2.87, "Voronoi_volume_A3": 14.6, "from_the_nearest_Si_site_A": 1.33, "Bader_charge_e": -1.47}, "emptiest_Si_site_before_it_was_emptied": {"height_A": -1.43, "neighbours_A": {"Mo": [2.44, 2.58, 2.62, 2.69], "Si": [2.45, 2.52, 2.58, 2.65, 3.02, 3.04], "Ta": [2.53]}, "next_atom_beyond_those_A": 3.84, "Voronoi_volume_A3": 13.2}, "nearest_atom_to_that_site_now_A": 1.94, "C_to_that_A": 1.94, "over_the_lowest_form_eV": {"r²SCAN": 0.34}}, {"form": "C", "C": {"height_A": -0.11, "neighbours_A": {"Si": [1.93], "Ta": [2.07, 2.16], "Mo": [2.18]}, "next_atom_beyond_those_A": 2.55, "Voronoi_volume_A3": 13.1, "from_the_nearest_Si_site_A": 1.56, "Bader_charge_e": -1.95}, "emptiest_Si_site_before_it_was_emptied": {"height_A": -1.43, "neighbours_A": {"Mo": [2.44, 2.58, 2.62, 2.69], "Si": [2.45, 2.52, 2.58, 2.65, 3.02, 3.04], "Ta": [2.53]}, "next_atom_beyond_those_A": 3.84, "Voronoi_volume_A3": 13.2}, "nearest_atom_to_that_site_now_A": 2.23, "C_to_that_A": 3.88, "over_the_lowest_form_eV": {"r²SCAN": 2.04}}], "main_hops": [{"hop": 1, "between_forms": ["one that isn't listed", "C"], "atoms_that_move_A": [["C", 1.87]], "C_at_the_top": {"height_A": -0.16, "neighbours_A": {"Ta": [2.06, 2.19, 2.45], "Mo": [2.18], "Si": [2.2, 2.41]}, "next_atom_beyond_those_A": 3.16, "Voronoi_volume_A3": 13.2, "Bader_charge_e": -1.59}, "top_over_the_lowest_form_eV": {"r²SCAN": 2.43}}, {"hop": 2, "between_forms": ["C", "B"], "atoms_that_move_A": [["C", 2.12]], "C_at_the_top": {"height_A": -0.33, "neighbours_A": {"Ta": [2.11, 2.2], "Si": [2.11], "Mo": [2.39]}, "next_atom_beyond_those_A": 2.75, "Voronoi_volume_A3": 14.3, "Bader_charge_e": -1.57}, "top_over_its_two_ends_eV": {"r²SCAN": [0.44, 2.14]}, "top_over_the_lowest_form_eV": {"r²SCAN": 2.48}}], "lowest_route_along_[-111]": {"hops_in_a_repeat": 27, "repeat_A": {"[-111]": 4.5, "the normal to [-111]": 7.84}, "highest_hop": 2, "migration_barrier_eV": {"r²SCAN": 2.48, "PBEsol": 2.51, "RPBE": 2.3}}, "lowest_route_along_the_normal_to_[-111]": {"hops_in_a_repeat": 27, "repeat_A": {"[-111]": 4.5, "the normal to [-111]": 7.84}, "highest_hop": 2, "migration_barrier_eV": {"r²SCAN": 2.48, "PBEsol": 2.51, "RPBE": 2.3}}}], "result": {"in the perfect crystal": {"migration_barrier_eV": {"r²SCAN": 1.26, "PBEsol": 1.55, "RPBE": 1.37}}, "along [-111]": {"migration_barrier_eV": {"r²SCAN": 2.48, "PBEsol": 2.51, "RPBE": 2.3}}, "along the normal to [-111]": {"migration_barrier_eV": {"r²SCAN": 2.48, "PBEsol": 2.51, "RPBE": 2.3}}, "segregation_energy_eV_negative_if_bound": {"r²SCAN": -2.84, "PBEsol": -2.73, "RPBE": -2.59}, "easiest_top_over_the_lowest_state_in_the_perfect_crystal_eV": {"r²SCAN": -0.36, "PBEsol": -0.22, "RPBE": -0.28}, "easiest_direction_less_the_perfect_crystal_eV": {"r²SCAN": 1.22, "PBEsol": 0.97, "RPBE": 0.94}, "agreement": "The methods agree on the sign. In r²SCAN, PBEsol and RPBE the migration barrier is higher along the interface. They span 0.28 eV, or 23% of the largest.", "with_the_segregation_energy_counted": {"about": "That difference plus the segregation energy is the change in the activation energy of the flux that this defect carries, while it's dilute and in equilibrium with the perfect crystal. A strongly bound one soon fills its sites, and then gains less. Another defect may carry more.", "easiest_direction_less_the_perfect_crystal_eV": {"r²SCAN": -1.62, "PBEsol": -1.76, "RPBE": -1.65}, "agreement": "The methods agree on the sign. In r²SCAN, PBEsol and RPBE that flux has a lower activation energy along the interface. They span 0.14 eV, or 8% of the largest."}, "log10_rates": {"about": "The common logarithm of (kT/h) exp(−E/kT), per second, with that migration barrier as E. The prefactor is assumed, and entropies and correlation are left out, so it may be off by a few powers of ten. It's for a defect that is already there.", "at_100_C": {"easiest direction": {"r²SCAN": -20.6, "PBEsol": -21.0, "RPBE": -18.2, "spread": 2.8}, "perfect crystal": {"r²SCAN": -4.1, "PBEsol": -8.0, "RPBE": -5.6, "spread": 3.9}}, "at_400_C": {"easiest direction": {"r²SCAN": -5.4, "PBEsol": -5.6, "RPBE": -4.1, "spread": 1.5}, "perfect crystal": {"r²SCAN": 3.7, "PBEsol": 1.5, "RPBE": 2.9, "spread": 2.2}}}}, "structures": {"of": "C in place of Si, with one Si vacancy, at the interface, relaxed in r²SCAN", "cell_A": [[9.0347, 0.0, 0.0], [4.4959, 7.8367, 0.0], [-0.1181, 0.2051, 24.6637]], "interface_at_z_A": 12.33, "symbols": "Mo Mo Mo Mo N N N N N N N N N Ta Ta Ta Ta Ta Ta Ta Ta Ta Si Si Si Si Si Si Si Si Mo Mo Mo Mo Mo Mo Mo Mo Mo Mo Mo Mo Mo Mo Mo Mo Mo Mo Mo Mo Ta Ta Ta Ta Ta Ta Ta Ta Ta N N N N N N N N N Ta Ta Ta Ta Ta Ta Ta Ta Ta N N N N N N N N N Ta Ta Ta Ta Ta Ta Ta Ta Ta Si Si Si Si Si Si Si Si Si Si Si Si Si Si Si Si Si Si Si Si Si Si Si Si Si Si Si Si Si Si Si Si Si Si Si Si Si Si C", "lowest_form_A": [[8.52, 0.36, 24.51], [4.01, 0.33, 24.52], [10.94, 4.19, 24.5], [6.29, 4.3, 24.5], [7.55, 7.9, 20.69], [6.04, 5.26, 20.69], [4.55, 2.67, 20.67], [4.52, 7.89, 20.7], [3.02, 5.26, 20.65], [1.53, 2.68, 20.65], [10.58, 7.89, 20.66], [9.0, 5.3, 20.58], [7.56, 2.65, 20.66], [9.07, 7.04, 22.06], [7.54, 4.37, 22.05], [6.1, 1.79, 22.21], [6.05, 6.99, 22.22], [4.49, 4.33, 22.14], [3.07, 1.87, 22.11], [12.07, 6.96, 22.11], [10.45, 4.49, 22.0], [9.12, 1.79, 22.11], [1.76, 1.58, 24.41], [8.51, 3.01, 24.38], [6.4, 1.42, 0.06], [4.11, 2.88, 24.4], [4.08, 5.66, 24.41], [10.72, 6.9, 24.38], [8.62, 5.54, 24.27], [6.46, 6.65, 0.06], [5.28, 5.99, 2.11], [9.82, 5.98, 2.07], [3.05, 2.06, 2.1], [7.57, 2.09, 2.1], [6.44, 4.01, 4.36], [10.95, 4.01, 4.37], [4.19, 0.08, 4.39], [8.7, 0.09, 4.37], [7.58, 2.02, 6.64], [3.05, 2.02, 6.61], [9.84, 5.95, 6.68], [5.3, 5.94, 6.64], [8.77, 0.07, 8.9], [4.17, 0.06, 8.99], [10.98, 3.92, 8.98], [6.43, 3.95, 8.82], [5.4, 5.69, 11.17], [9.72, 5.8, 11.17], [4.55, 2.78, 11.12], [7.47, 2.11, 11.16], [9.04, 7.09, 13.58], [7.58, 4.5, 13.42], [5.99, 1.8, 13.53], [6.02, 7.14, 13.5], [4.43, 4.44, 13.52], [3.02, 1.84, 13.43], [12.02, 7.07, 13.34], [10.56, 4.46, 13.57], [9.09, 1.85, 13.5], [7.52, 7.93, 14.97], [6.04, 5.32, 14.92], [4.51, 2.7, 14.93], [4.51, 7.93, 14.93], [3.02, 5.32, 14.97], [1.51, 2.72, 14.97], [10.54, 7.94, 14.96], [9.06, 5.34, 14.97], [7.54, 2.72, 14.93], [9.04, 7.06, 16.39], [7.54, 4.44, 16.34], [6.04, 1.83, 16.37], [6.02, 7.05, 16.37], [4.53, 4.44, 16.37], [3.02, 1.83, 16.36], [12.05, 7.06, 16.34], [10.55, 4.44, 16.38], [9.05, 1.83, 16.37], [7.52, 7.92, 17.81], [6.03, 5.3, 17.8], [4.54, 2.69, 17.81], [4.52, 7.91, 17.81], [3.03, 5.31, 17.8], [1.52, 2.68, 17.8], [10.56, 7.92, 17.81], [9.04, 5.3, 17.8], [7.54, 2.69, 17.8], [9.04, 7.04, 19.23], [7.54, 4.42, 19.22], [6.05, 1.8, 19.26], [6.03, 7.03, 19.27], [4.53, 4.42, 19.25], [3.03, 1.8, 19.25], [12.06, 7.03, 19.24], [10.55, 4.42, 19.22], [9.06, 1.8, 19.24], [7.57, 7.3, 2.16], [0.77, 0.76, 2.08], [12.06, 7.3, 2.09], [5.28, 0.74, 2.15], [5.3, 3.39, 2.08], [3.04, 4.67, 2.07], [9.84, 3.38, 2.04], [7.56, 4.68, 2.08], [8.72, 5.32, 4.37], [6.41, 6.61, 4.39], [4.18, 5.32, 4.39], [10.94, 6.6, 4.36], [6.46, 1.4, 4.38], [4.16, 2.69, 4.35], [1.93, 1.4, 4.34], [8.69, 2.69, 4.38], [9.85, 3.33, 6.66], [7.55, 4.62, 6.64], [5.33, 3.34, 6.58], [3.04, 4.63, 6.67], [12.1, 7.26, 6.67], [5.32, 0.71, 6.67], [7.57, 7.26, 6.67], [0.79, 0.71, 6.68], [1.96, 1.36, 8.94], [8.71, 2.63, 8.94], [6.46, 1.35, 8.97], [4.18, 2.66, 8.69], [4.19, 5.27, 8.97], [10.99, 6.58, 9.05], [8.74, 5.28, 8.84], [6.43, 6.57, 8.96], [7.57, 7.24, 11.32], [0.12, 0.23, 11.42], [5.6, 0.39, 11.34], [2.99, 4.92, 11.33], [9.85, 3.22, 11.31], [7.61, 4.58, 10.84], [6.06, 3.64, 12.14]], "top_of_the_easiest_route_A": [[8.52, 0.36, 24.51], [4.01, 0.33, 24.52], [10.94, 4.19, 24.5], [6.29, 4.3, 24.5], [7.55, 7.9, 20.69], [6.04, 5.26, 20.69], [4.55, 2.67, 20.67], [4.52, 7.89, 20.7], [3.02, 5.26, 20.65], [1.53, 2.68, 20.65], [10.58, 7.89, 20.66], [9.0, 5.3, 20.58], [7.56, 2.65, 20.66], [9.07, 7.04, 22.06], [7.54, 4.37, 22.05], [6.1, 1.79, 22.21], [6.05, 6.99, 22.22], [4.49, 4.33, 22.14], [3.07, 1.87, 22.11], [12.07, 6.96, 22.11], [10.45, 4.49, 22.0], [9.12, 1.79, 22.11], [1.76, 1.58, 24.41], [8.51, 3.01, 24.38], [6.4, 1.42, 0.06], [4.11, 2.88, 24.4], [4.08, 5.66, 24.41], [10.72, 6.9, 24.38], [8.62, 5.54, 24.27], [6.46, 6.65, 0.06], [5.27, 6.03, 2.11], [9.81, 6.02, 2.06], [3.04, 2.1, 2.09], [7.56, 2.13, 2.09], [6.42, 4.09, 4.35], [10.94, 4.09, 4.35], [4.17, 0.17, 4.37], [8.69, 0.18, 4.36], [7.55, 2.15, 6.62], [3.04, 2.16, 6.62], [9.81, 6.07, 6.62], [5.28, 6.06, 6.63], [8.73, 0.22, 8.87], [4.15, 0.21, 8.86], [10.92, 4.13, 8.93], [6.42, 4.11, 8.85], [5.38, 5.97, 11.15], [9.67, 6.1, 11.16], [3.01, 2.37, 11.19], [7.57, 2.15, 11.1], [9.02, 6.93, 13.64], [7.52, 4.42, 13.4], [5.94, 1.78, 13.35], [5.99, 7.01, 13.56], [4.44, 4.39, 13.46], [3.03, 1.6, 13.6], [12.09, 6.93, 13.38], [10.63, 4.39, 13.51], [9.05, 1.85, 13.47], [7.53, 7.82, 15.06], [6.02, 5.25, 14.93], [4.52, 2.63, 14.94], [4.5, 7.87, 14.94], [3.03, 5.26, 14.95], [1.55, 2.63, 14.96], [10.54, 7.86, 14.93], [9.05, 5.22, 14.97], [7.55, 2.64, 14.89], [9.04, 6.98, 16.41], [7.54, 4.37, 16.34], [6.05, 1.77, 16.33], [6.02, 6.99, 16.4], [4.53, 4.38, 16.36], [3.03, 1.76, 16.4], [12.05, 7.01, 16.33], [10.56, 4.37, 16.36], [9.05, 1.77, 16.35], [7.52, 7.87, 17.84], [6.03, 5.26, 17.81], [4.55, 2.64, 17.81], [4.52, 7.87, 17.81], [3.03, 5.27, 17.79], [1.52, 2.64, 17.8], [10.56, 7.88, 17.8], [9.04, 5.25, 17.79], [7.54, 2.64, 17.79], [9.04, 7.02, 19.23], [7.54, 4.4, 19.21], [6.06, 1.78, 19.25], [6.03, 7.01, 19.27], [4.53, 4.4, 19.25], [3.04, 1.78, 19.26], [12.06, 7.01, 19.24], [10.55, 4.4, 19.21], [9.06, 1.78, 19.24], [7.56, 7.35, 2.16], [0.77, 0.81, 2.09], [12.06, 7.34, 2.1], [5.27, 0.79, 2.16], [5.29, 3.43, 2.09], [3.03, 4.72, 2.07], [9.83, 3.42, 2.05], [7.55, 4.73, 2.08], [8.7, 5.4, 4.37], [6.4, 6.7, 4.39], [4.16, 5.4, 4.39], [10.92, 6.69, 4.36], [6.44, 1.49, 4.38], [4.15, 2.78, 4.37], [1.92, 1.49, 4.37], [8.68, 2.78, 4.38], [9.84, 3.46, 6.65], [7.54, 4.76, 6.62], [5.29, 3.46, 6.63], [3.02, 4.76, 6.68], [12.06, 7.38, 6.66], [5.29, 0.84, 6.66], [7.56, 7.39, 6.68], [0.78, 0.84, 6.68], [1.93, 1.52, 8.99], [8.68, 2.8, 8.89], [6.44, 1.48, 8.91], [4.16, 2.8, 8.96], [4.15, 5.45, 8.95], [10.94, 6.78, 9.06], [8.71, 5.47, 8.85], [6.42, 6.74, 8.92], [7.59, 7.59, 11.35], [0.69, 3.48, 11.21], [14.17, 8.48, 11.24], [2.96, 5.11, 11.24], [7.57, 4.78, 10.89], [5.39, 3.41, 11.16], [4.97, 0.49, 12.0]]}, "run_times": ["search for forms and paths on the learned potential PET-MAD, 2 runs (134 atoms): 742 to 6,512 s each on 16 vCPUs (AMD EPYC).", "r²SCAN relaxations of forms, paths and saddles in the DFT code, 29 runs (134 atoms): 14 to 202 s each on one H100.", "force constants on the learned potential PET-MAD, from which DFT's optimiser starts, 21 runs (134 atoms): 33 to 288 s each on 8 vCPUs (AMD EPYC, Intel Xeon).", "search for forms and paths on the learned potential PET-MAD, 26 runs (80 to 134 atoms): 3 to 1,287 s each on 8 vCPUs (AMD EPYC, Intel Xeon).", "r²SCAN single point, with a search for lower electronic states, in the DFT code, 7 runs (134 to 432 atoms): 46 to 104 s each on one H100.", "PBEsol stresses of the perfect crystal, for its lattice, in the DFT code (3 atoms): 20 s on 16 vCPUs (AMD EPYC).", "PBEsol single point, with a search for lower electronic states, in the DFT code, 5 runs (134 to 432 atoms): 28 to 59 s each on one H100.", "RPBE stresses of the perfect crystal, for its lattice, in the DFT code (3 atoms): 19 s on 16 vCPUs (AMD EPYC).", "RPBE single point, with a search for lower electronic states, in the DFT code, 5 runs (134 to 432 atoms): 26 to 37 s each on one H100.", "r²SCAN single point, with a search for lower electronic states, in the DFT code (135 atoms): 53 s on one H200.", "PBEsol single point, with a search for lower electronic states, in the DFT code (135 atoms): 27 s on one H200.", "RPBE single point, with a search for lower electronic states, in the DFT code (135 atoms): 31 s on one H200.", "r²SCAN relaxations of forms, paths and saddles in the DFT code, 8 runs (80 atoms): 73 to 602 s each on 8 vCPUs (AMD EPYC 9755).", "r²SCAN single point, with a search for lower electronic states, in the DFT code, 8 runs (80 to 81 atoms): 231 to 525 s each on 8 vCPUs (AMD EPYC, AMD EPYC 9755).", "PBEsol single point, with a search for lower electronic states, in the DFT code, 5 runs (80 to 81 atoms): 141 to 178 s each on 8 vCPUs (AMD EPYC, AMD EPYC 9755).", "RPBE single point, with a search for lower electronic states, in the DFT code, 5 runs (80 to 81 atoms): 181 to 229 s each on 8 vCPUs (AMD EPYC, AMD EPYC 9755).", "r²SCAN relaxation (80 atoms): 81 s on 8 vCPUs (AMD EPYC 9755).", "rev-vdW-DF2 stresses of the perfect crystal, for its lattice, in the DFT code (3 atoms): 36 s on 16 vCPUs (Intel Xeon).", "rev-vdW-DF2 single point, with a search for lower electronic states, in the DFT code, 2 runs (80 to 81 atoms): 119 to 184 s each on 8 vCPUs (AMD EPYC, AMD EPYC 9755).", "r²SCAN relaxation (431 atoms): 20 s on one H100.", "rev-vdW-DF2 single point, with a search for lower electronic states, in the DFT code, 2 runs (431 to 432 atoms): 34 s each on one H100."]}